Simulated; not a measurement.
{"formula": "Mg6Se5S", "space_group": "C2/m", "property": "point defect", "of": {"defect": "Se on S's site"}, "method": {"name": "DD-RSH-CAM supercell at one k-point, with the atoms held where r²SCAN left them after a search in PBEsol, and corrected for its size", "program": "VASP 6.6.1, with our DFT code for the band gap and the permittivities, and pydefect 0.10.1 for the correction", "known_error": "This sort of defect wasn't checked systematically, but donors' levels deeper than 0.1 eV were 0.4 eV from measured ones on average, and anion vacancies' 0.2 eV."}, "notes": ["Charges from +2 to −2 were calculated, in a supercell of 48 atoms whose images lie 10.2 Å apart. There, at one mean-value k-point, away from Γ, VASP relaxed 15 defect structures with PBEsol, and then, with r²SCAN, the best at each charge that the defect held. A relaxation stops, often at its first step in the second functional, once it is predicted to gain under 4 meV more in the first or 8 meV in the second, and that gain is counted. One that runs out of steps may have up to 50 meV left. The size correction (after Kumagai and Oba) uses a static permittivity of 17.1 to 17.2 by axis.", "An electron that might trap itself beside it wasn't sought. Only the nearest neighbours are listed, so longer bonds may be left out.", "The remaining notes are on the crystal's structure and ground state.", "The gap in r²SCAN is typically 20 to 30% too narrow, by our tests."], "caution": "Some of these results are doubtful; see the notes after them.", "values": {"host_band_gap_eV": 3.24, "stable_charges": [2, 0], "further_charges_may_be_stable": true, "transition_levels": [{"charges": "+2/0", "above_valence_band_eV": 0.03, "below_conduction_band_eV": 3.2}]}, "structure": {"cell": {"a": 6.65, "b": 11.519, "c": 6.648, "beta": 109.47}, "sites": [["Mg", "4i", 0.2573, 0, 0.7463], ["Mg", "8j", 0.2447, 0.3375, 0.7469], ["Se", "2a", 0, 0, 0], ["Se", "4g", 0, 0.3331, 0], ["Se", "4h", 0, 0.1669, 0.5], ["S", "2d", 0, 0.5, 0.5]], "relaxed_in": "r²SCAN", "starting_structure": "a calculated one from the Alexandria database"}, "ground_state": {"method": "r²SCAN", "program": "our DFT code", "energy_above_hull_meV_per_atom": 16, "magnetic_order": "none"}, "notes_on_the_results": {"notes": ["VASP then ran DD-RSH-CAM on two of the defect's structures and on the perfect cell, with the atoms held. Those are the states that were stable in r²SCAN or might become so, and the hybrid hasn't tested any other charge. The valence-band top is the perfect cell's highest level, moved by r²SCAN's step from its k-point to the true top, and the gap of 3.2 eV is DD-RSH-CAM's by our DFT code. DD-RSH-CAM's share of exact exchange falls from 100% at short range to 18% at long range, which is the inverse of the crystal's electronic permittivity, and is half way between at 0.4 Å.", "As the Fermi level rises through the gap, the defect's charge goes from +2 to 0. (+2/0) lies 0.03 eV above the valence-band top and 3.20 eV below the conduction-band bottom. It takes more than one electron at once, and there the charge +1 lies at most 0.03 eV higher (which is what a free hole adds to the charge of 0), so the size of any negative U isn't known. No negative state was found to be stable in the gap.", "Counting from the valence-band top, the study from r²SCAN's energies, in HSE06's gap of 2.8 eV, has no level in the gap.", "At a charge of 0, it has 6 Mg at 2.73 Å, where S had 6 Mg at 2.66 Å. At a charge of +2, it has 6 Mg at 2.64 to 2.80 Å, where S had 6 Mg at 2.66 Å, and 2 Se atoms have moved 0.6 to 0.7 Å off their sites, and two Se have formed a bond of 2.48 Å.", "That near the valence-band top, and at so high a charge, (+2/0) may not lie in the gap at all, given the error of the correction for the cell's size."]}, "run_times": {"this_property": ["Our DFT code, r²SCAN DFPT permittivity and Born charges with their ground state (12 atoms, 4×4×4 k-mesh, further k-points of its own for the field's response): 27 s on 16 vCPUs (AMD EPYC).", "Our DFT code, RPA@r²SCAN dielectric matrix at one q-point with its ground state (12 atoms, 3 k-points, 1,002 empty bands, 150 eV screening cutoff): 21 s on 16 vCPUs (AMD EPYC).", "Our DFT code, DD-RSH-CAM single point (12 atoms, 36 k-points): 53 s on 16 vCPUs (AMD EPYC).", "Our DFT code, DD-RSH-CAM's screened stand-in single point with band energies (12 atoms, 36 k-points, bands at 2 k-points): 61 s on 16 vCPUs (AMD EPYC).", "Our DFT code, r²SCAN single point (12 atoms, 36 k-points): 6 s on 4 vCPUs (AMD EPYC).", "Our DFT code, HSE06 single point with band energies (12 atoms, 36 k-points, bands at 2 k-points): 66 s on 16 vCPUs (AMD EPYC).", "Our DFT code, r²SCAN single point with band energies (12 atoms, 100 k-points, bands at 4 k-points): 13 s on 4 vCPUs (AMD EPYC).", "Our DFT code, r²SCAN DFPT Γ-point phonons, permittivity and Born charges with their ground state (12 atoms, 4×4×4 k-mesh, further k-points of its own for the field's response): 51 s on 16 vCPUs (AMD EPYC).", "pydefect, finite-size charge corrections, 14 runs: 2 s each on 4 vCPUs (AMD EPYC), summing to 28 s.", "Its runs, timed or not, include those on the perfect crystal, and the semilocal search for the defect's structures."]}}